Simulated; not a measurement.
{"material": "amorphous Mn₆₀B₃₁P₉", "nominal_atomic_percent": {"B": 31.0, "Mn": 60.0, "P": 9.0}, "how_its_cells_were_made": "The learned potential PET-OMat-S 1.0 cooled 4 melts of about 100 atoms (starting temperature 2300 to 2500 K) at 63 to 69 K/ps, with its pressure corrected to DFT's, to 45% of their starting temperature, and then to 300 K in a few ps. VASP, in r²SCAN at one k-point, with collinear spin from a ferromagnetic start, then relaxed each glass's atoms and volume at 0 K. So fast a quench leaves more disorder than a real glass has, and the composition may really crystallise or unmix.", "cell": "Number 2 of 2. One cell's values scatter about the glass's.", "atoms_in_the_cell": {"B": 31, "Mn": 60, "P": 9}, "structure": {"method": "A learned potential's quench, relaxed in r²SCAN by VASP.", "cubic_cell_side_angstrom": 10.422, "positions_angstrom": {"B": [[4.33, 9.2, 3.05], [4.64, 2.8, 4.16], [0.77, 7.02, 9.66], [6.93, 8.38, 0.85], [4.77, 3.98, 5.51], [7.48, 8.84, 4.72], [7.3, 7.7, 7.46], [3.46, 6.03, 8.84], [5.72, 6.51, 3.83], [7.86, 3.19, 7.18], [7.78, 9.67, 1.9], [6.57, 10.1, 0.51], [3.44, 6.48, 7.22], [7.06, 0.76, 9.67], [10.01, 6.68, 2.81], [5.7, 1.34, 4.22], [8.83, 9.8, 5.36], [4.48, 7.83, 4.25], [0.29, 7.56, 6.66], [9.79, 0.32, 4.24], [9.92, 6.06, 6.03], [0.7, 9.6, 3.55], [8.0, 0.13, 8.35], [9.58, 7.74, 9.95], [5.59, 8.57, 7.21], [1.79, 7.97, 5.94], [4.21, 1.46, 1.6], [8.75, 5.68, 2.21], [6.49, 0.98, 5.74], [6.11, 5.27, 5.16], [2.66, 7.14, 4.66]], "Mn": [[8.83, 7.82, 5.97], [7.92, 1.39, 1.22], [1.35, 1.18, 3.99], [10.11, 4.94, 4.14], [7.62, 4.6, 8.89], [3.73, 8.25, 6.28], [7.51, 4.41, 3.44], [8.74, 7.75, 1.51], [2.7, 3.61, 4.83], [9.24, 8.76, 3.63], [0.55, 9.64, 5.75], [1.53, 5.0, 8.97], [6.58, 1.53, 7.72], [2.65, 6.84, 0.21], [6.22, 2.73, 10.13], [9.93, 4.09, 7.15], [2.68, 10.24, 1.65], [4.52, 1.92, 6.1], [3.32, 3.2, 2.21], [9.34, 8.95, 8.02], [8.57, 9.69, 10.29], [9.77, 6.39, 8.2], [2.12, 5.72, 3.03], [0.18, 2.78, 0.93], [3.59, 4.42, 7.37], [5.27, 9.79, 5.02], [5.61, 6.33, 7.61], [8.77, 2.13, 9.11], [5.64, 0.12, 2.25], [8.76, 1.31, 6.24], [6.44, 9.19, 9.01], [4.25, 10.32, 7.71], [8.05, 6.67, 3.96], [9.34, 2.33, 3.31], [7.83, 5.46, 6.41], [2.61, 9.1, 4.14], [0.77, 9.08, 10.14], [4.78, 8.39, 0.85], [4.73, 0.6, 10.2], [6.35, 8.35, 3.06], [7.22, 9.7, 6.62], [5.06, 5.07, 9.84], [5.88, 3.85, 7.39], [1.03, 8.07, 2.09], [7.57, 7.05, 9.61], [5.0, 4.65, 3.43], [0.47, 7.31, 4.52], [10.29, 5.9, 0.71], [8.13, 4.03, 1.0], [4.16, 5.98, 5.33], [1.89, 7.76, 8.09], [1.61, 5.73, 6.14], [6.64, 3.0, 5.21], [6.48, 6.18, 1.67], [9.95, 0.03, 2.0], [6.26, 7.47, 5.59], [4.24, 7.96, 8.7], [7.6, 0.41, 3.84], [3.77, 1.02, 3.65], [5.99, 2.61, 2.45]], "P": [[1.1, 3.37, 3.06], [2.95, 0.22, 5.75], [4.49, 2.3, 8.46], [3.01, 9.4, 9.79], [4.06, 5.51, 1.55], [1.63, 3.45, 7.0], [8.84, 3.41, 5.3], [10.36, 0.75, 10.26], [9.8, 4.22, 9.56]]}}, "density": {"method": "The volume that VASP's r²SCAN gave after the learned potential's quench.", "known_error": "Against 31 measured amorphous metals it was 3% high on average, and its root-mean-square error in a change was 9%.", "g_per_cm3": 5.74}}